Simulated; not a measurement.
{"material": "amorphous Mg₀.₆La₀.₄O₁.₂ on GaN", "family": "amorphous insulators on GaN and silicon carbide", "design": {"channel": "GaN", "host": "Mg", "guest": "La", "share": 0.4, "nitrogen": 0}, "what": "one cell of amorphous Mg₀.₆La₀.₄O₁.₂", "formula": "La20Mg30O60", "method": "Quenched from the melt with the learned potential PET-MAD, which also gave the vibrations, and relaxed with its cell in r²SCAN (our DFT code). The gap with vibrations is from one snapshot, so its difference from the gap at rest is noisy. A gap is at Γ. It passes over one filled level for every 20 anions, and up to as many empty ones that are spread over fewer than ten atoms. The optical permittivity is from r²SCAN in VASP.", "check_against_measurements": {"summary": "Barriers for holes were compared with 18 photoemission values from three groups, mostly of simple oxides on GaN. A change of insulator within one group's values was 0.63 eV off, against 1.03 eV for predicting no change, but among the metal oxides alone it was hardly better than predicting no change. Barriers for electrons failed the same check (1.6 eV off, no better than no change), and oxynitrides, the interface's own dipole and the other properties are unchecked.", "properties": {"barrier for holes": {"bar": "missed, with an error in a change of 0.63 eV, where 0.5 was allowed and predicting no change gives 1.03", "least_change_taken_as_resolved": "0.65 eV"}}, "failed": {"barrier for electrons": "an error in a change of 1.63 eV, against a bar of 0.50 and 1.60 for predicting no change"}}, "known_limit": "Against 12 measured cases on GaN and SiC, ten of this method's conduction edges were within about 0.8 eV, as often high as low. MgO's was about 3 eV too low, and that of an oxide of Al and Ti 1.5 eV too high. So a change in the barrier for electrons between insulators was no better than predicting none.", "caveats": ["By our own rule, a cell is partly crystallised if its cations' strongest Bragg peak is over half a perfect crystal's. Glassy ones have 0.15 to 0.4 of it, and some lie between.", "The hybrid's gaps of these glasses can miss those of real films by about 2 eV either way. Silica's is 9.9 eV against a measured 8.9 (Afanas'ev and Stesmans, 2000), and MgO's barriers on GaN are 2.3 eV for holes and 0.1 for electrons, against a measured 1.2 and 2.8 (Supardan and colleagues, 2019)."], "quench_ps": 13.8, "partly_crystallised": false, "density_g_cm3": 4.448, "optical_permittivity_zz": 3.447, "gap_ev": {"r2scan": 3.372, "hse06": 4.34, "dielectric_dependent_pbe0": 5.421, "dielectric_dependent_pbe0_with_vibrations": 5.387}, "cations": {"La": {"anions_around": 6.25, "median_bond_angstrom": 2.451}, "Mg": {"anions_around": 4.3, "median_bond_angstrom": 2.01}}, "largest_force_left_ev_angstrom": 0.026, "structure_from_learned_potential": {"lattice_angstrom": [[11.848, 0.0, 0.0], [0.0, 11.848, 0.0], [0.0, 0.0, 11.848]], "sites_fractional": [["O", 0.3054, 0.4138, 0.186], ["O", 0.02, 0.9704, 0.7233], ["O", 0.5291, 0.2363, 0.4181], ["Mg", 0.4079, 0.9937, 0.17], ["O", 0.1848, 0.6243, 0.3814], ["La", 0.3505, 0.5003, 0.4845], ["O", 0.8061, 0.3455, 0.5385], ["O", 0.5323, 0.3199, 0.1877], ["O", 0.9354, 0.4262, 0.738], ["Mg", 0.9242, 0.0292, 0.2685], ["O", 0.9129, 0.3808, 0.0058], ["La", 0.7197, 0.6832, 0.094], ["O", 0.0223, 0.9324, 0.1756], ["Mg", 0.4442, 0.7736, 0.0858], ["La", 0.8406, 0.824, 0.7417], ["Mg", 0.8455, 0.4977, 0.6031], ["La", 0.1924, 0.8835, 0.7976], ["Mg", 0.6764, 0.9527, 0.1941], ["La", 0.0752, 0.7082, 0.5616], ["Mg", 0.2001, 0.2507, 0.5684], ["La", 0.6392, 0.3928, 0.348], ["O", 0.7253, 0.2045, 0.9938], ["O", 0.1627, 0.3222, 0.7233], ["La", 0.687, 0.0995, 0.4465], ["O", 0.2837, 0.9208, 0.2523], ["O", 0.3401, 0.151, 0.187], ["O", 0.0302, 0.1642, 0.2452], ["O", 0.8996, 0.7294, 0.1303], ["O", 0.0021, 0.1541, 0.9647], ["O", 0.3463, 0.6449, 0.0957], ["O", 0.7718, 0.2585, 0.2998], ["La", 0.1416, 0.0698, 0.0836], ["Mg", 0.337, 0.6213, 0.7593], ["O", 0.1572, 0.8783, 0.4653], ["O", 0.9161, 0.8194, 0.5338], ["O", 0.7402, 0.6134, 0.649], ["Mg", 0.9542, 0.5751, 0.8372], ["Mg", 0.4958, 0.3761, 0.865], ["Mg", 0.7419, 0.0347, 0.9753], ["Mg", 0.2144, 0.6314, 0.992], ["Mg", 0.5901, 0.2728, 0.0457], ["O", 0.6083, 0.4283, 0.9782], ["O", 0.6447, 0.5603, 0.2363], ["O", 0.2319, 0.5434, 0.6474], ["O", 0.5386, 0.7973, 0.2233], ["Mg", 0.2915, 0.9743, 0.4169], ["O", 0.2598, 0.1298, 0.4704], ["La", 0.4212, 0.0655, 0.8797], ["Mg", 0.5512, 0.3247, 0.608], ["O", 0.7131, 0.9262, 0.354], ["O", 0.184, 0.2631, 0.0592], ["O", 0.4194, 0.5721, 0.3187], ["O", 0.2562, 0.7202, 0.8602], ["Mg", 0.0837, 0.4992, 0.3934], ["La", 0.0878, 0.3303, 0.9102], ["O", 0.6155, 0.0188, 0.8593], ["Mg", 0.4266, 0.1486, 0.5277], ["Mg", 0.687, 0.0828, 0.7216], ["La", 0.4812, 0.5089, 0.1162], ["O", 0.0287, 0.2141, 0.5664], ["O", 0.5748, 0.1533, 0.6232], ["O", 0.3791, 0.4821, 0.8403], ["Mg", 0.2703, 0.5763, 0.2315], ["Mg", 0.9033, 0.2714, 0.6568], ["O", 0.9978, 0.7005, 0.7387], ["Mg", 0.7578, 0.836, 0.4814], ["O", 0.3768, 0.3098, 0.6064], ["O", 0.5468, 0.0391, 0.2506], ["O", 0.3681, 0.9443, 0.7339], ["Mg", 0.8902, 0.8895, 0.0715], ["La", 0.196, 0.2762, 0.2797], ["O", 0.4502, 0.9272, 0.0204], ["O", 0.8716, 0.9433, 0.9097], ["La", 0.6197, 0.6036, 0.8185], ["O", 0.8293, 0.1698, 0.7592], ["O", 0.1822, 0.3777, 0.4528], ["Mg", 0.0866, 0.4492, 0.6457], ["La", 0.1341, 0.8012, 0.2673], ["La", 0.9357, 0.2832, 0.4036], ["Mg", 0.5438, 0.8943, 0.3586], ["La", 0.0254, 0.0124, 0.5378], ["La", 0.5202, 0.8647, 0.6413], ["La", 0.8746, 0.2313, 0.1218], ["O", 0.6022, 0.7493, 0.4641], ["O", 0.8873, 0.0812, 0.4204], ["O", 0.0185, 0.4178, 0.2678], ["Mg", 0.5912, 0.8622, 0.9313], ["La", 0.9788, 0.5473, 0.1106], ["O", 0.9933, 0.5272, 0.5268], ["O", 0.6455, 0.7947, 0.7883], ["Mg", 0.5998, 0.6159, 0.5647], ["O", 0.083, 0.5343, 0.9404], ["O", 0.8163, 0.0376, 0.1436], ["O", 0.7064, 0.8761, 0.0506], ["O", 0.6105, 0.3864, 0.7504], ["La", 0.769, 0.3577, 0.8668], ["Mg", 0.4815, 0.187, 0.2701], ["O", 0.472, 0.6621, 0.6667], ["O", 0.5544, 0.6953, 0.9856], ["O", 0.7157, 0.9507, 0.6075], ["Mg", 0.3434, 0.2825, 0.0834], ["O", 0.4472, 0.2515, 0.96], ["O", 0.5522, 0.4692, 0.5089], ["Mg", 0.3031, 0.399, 0.7239], ["Mg", 0.5508, 0.669, 0.324], ["Mg", 0.9447, 0.0693, 0.8355], ["O", 0.2307, 0.0166, 0.9236], ["O", 0.4526, 0.9732, 0.4741], ["O", 0.8045, 0.5934, 0.913], ["O", 0.1375, 0.6435, 0.1475]]}, "structure_after_r2scan": {"lattice_angstrom": [[11.719, -0.038, -0.003], [-0.038, 11.867, -0.081], [-0.003, -0.081, 11.993]], "sites_fractional": [["O", 0.3013, 0.4179, 0.1814], ["O", 0.0209, 0.9757, 0.7205], ["O", 0.5218, 0.2362, 0.4135], ["Mg", 0.4037, 0.9901, 0.1723], ["O", 0.1881, 0.6255, 0.3854], ["La", 0.3561, 0.5074, 0.4904], ["O", 0.7985, 0.3434, 0.5423], ["O", 0.5196, 0.3129, 0.1805], ["O", 0.9349, 0.4272, 0.7401], ["Mg", 0.9148, 0.0269, 0.2722], ["O", 0.9118, 0.3834, 0.0155], ["La", 0.7229, 0.6732, 0.0769], ["O", 0.0199, 0.9313, 0.1808], ["Mg", 0.4503, 0.773, 0.0846], ["La", 0.8381, 0.8246, 0.7366], ["Mg", 0.8414, 0.4963, 0.6059], ["La", 0.1852, 0.8784, 0.7999], ["Mg", 0.6709, 0.9428, 0.1896], ["La", 0.0719, 0.7092, 0.5621], ["Mg", 0.2037, 0.2554, 0.5698], ["La", 0.6293, 0.3931, 0.3436], ["O", 0.7228, 0.2007, 0.9928], ["O", 0.1656, 0.3245, 0.7286], ["La", 0.682, 0.1013, 0.4441], ["O", 0.2901, 0.9144, 0.2644], ["O", 0.3328, 0.1462, 0.1862], ["O", 0.0238, 0.1663, 0.2452], ["O", 0.9012, 0.7257, 0.1204], ["O", 0.9982, 0.157, 0.9643], ["O", 0.351, 0.6457, 0.0991], ["O", 0.7661, 0.2598, 0.3015], ["La", 0.1335, 0.0716, 0.0838], ["Mg", 0.3348, 0.6256, 0.759], ["O", 0.1601, 0.8759, 0.4736], ["O", 0.9161, 0.8197, 0.5334], ["O", 0.7421, 0.6197, 0.645], ["Mg", 0.9576, 0.5793, 0.8389], ["Mg", 0.4978, 0.372, 0.8615], ["Mg", 0.7411, 0.0314, 0.9735], ["Mg", 0.217, 0.6342, 0.9971], ["Mg", 0.5864, 0.269, 0.042], ["O", 0.6076, 0.4237, 0.9784], ["O", 0.6503, 0.5571, 0.228], ["O", 0.2294, 0.5445, 0.6505], ["O", 0.5467, 0.7969, 0.2196], ["Mg", 0.2959, 0.9712, 0.4269], ["O", 0.2575, 0.1211, 0.4894], ["La", 0.4177, 0.0583, 0.8846], ["Mg", 0.5623, 0.3298, 0.6081], ["O", 0.7188, 0.9294, 0.3498], ["O", 0.1835, 0.2639, 0.0585], ["O", 0.4278, 0.5674, 0.321], ["O", 0.2563, 0.7197, 0.8653], ["Mg", 0.0882, 0.4988, 0.4003], ["La", 0.0871, 0.3306, 0.9127], ["O", 0.6136, 0.0158, 0.8556], ["Mg", 0.4265, 0.1542, 0.5319], ["Mg", 0.6856, 0.0848, 0.7203], ["La", 0.4808, 0.5073, 0.1125], ["O", 0.0292, 0.2253, 0.5679], ["O", 0.579, 0.1584, 0.6191], ["O", 0.3917, 0.489, 0.8338], ["Mg", 0.2755, 0.5806, 0.2367], ["Mg", 0.8986, 0.2721, 0.6577], ["O", 0.0012, 0.7065, 0.7431], ["Mg", 0.7595, 0.8417, 0.4782], ["O", 0.3816, 0.3161, 0.6075], ["O", 0.5446, 0.0358, 0.2507], ["O", 0.3641, 0.9408, 0.7358], ["Mg", 0.8884, 0.8872, 0.0701], ["La", 0.1903, 0.2859, 0.2734], ["O", 0.4527, 0.9264, 0.0243], ["O", 0.8744, 0.9416, 0.9079], ["La", 0.6118, 0.6005, 0.8071], ["O", 0.8291, 0.1702, 0.7603], ["O", 0.1904, 0.3784, 0.4519], ["Mg", 0.0843, 0.4471, 0.6491], ["La", 0.1339, 0.8043, 0.274], ["La", 0.9314, 0.2858, 0.4076], ["Mg", 0.5444, 0.8932, 0.3569], ["La", 0.034, 0.021, 0.5394], ["La", 0.5187, 0.8666, 0.6389], ["La", 0.8684, 0.2291, 0.1244], ["O", 0.6053, 0.7514, 0.4571], ["O", 0.889, 0.0845, 0.4252], ["O", 0.0208, 0.42, 0.2737], ["Mg", 0.5916, 0.8582, 0.9262], ["La", 0.9848, 0.5458, 0.1172], ["O", 0.9916, 0.5225, 0.5292], ["O", 0.6419, 0.7927, 0.7826], ["Mg", 0.6039, 0.6219, 0.5571], ["O", 0.0843, 0.5354, 0.9446], ["O", 0.8129, 0.0351, 0.1417], ["O", 0.7076, 0.8701, 0.0446], ["O", 0.6176, 0.3886, 0.7515], ["La", 0.7731, 0.3592, 0.8725], ["Mg", 0.4771, 0.1818, 0.2681], ["O", 0.4662, 0.6618, 0.654], ["O", 0.553, 0.6934, 0.9777], ["O", 0.7127, 0.9507, 0.6064], ["Mg", 0.3466, 0.2789, 0.0861], ["O", 0.4422, 0.2494, 0.9544], ["O", 0.5599, 0.4707, 0.509], ["Mg", 0.3058, 0.4045, 0.7235], ["Mg", 0.5598, 0.6687, 0.3165], ["Mg", 0.9439, 0.0701, 0.8349], ["O", 0.2264, 0.0072, 0.9305], ["O", 0.46, 0.9747, 0.4758], ["O", 0.8001, 0.5869, 0.9031], ["O", 0.1421, 0.6486, 0.1533]]}, "run_times": ["r²SCAN and HSE06 on the channel's crystal in our DFT code (4 atoms): 11 s on 16 vCPUs (Intel Xeon).", "melt, quench and vibrations of the glass with PET-MAD, 6 runs (110 atoms): 2,169 to 2,348 s each on 4 vCPUs (AMD EPYC).", "r²SCAN relaxation of the glass in our DFT code, 6 runs (110 atoms): 108 to 551 s each on 16 vCPUs (AMD EPYC).", "levels of the glass in our DFT code, once with HSE06 and twice with dielectric-dependent PBE0, 6 runs (110 atoms): 311 to 497 s each on 16 vCPUs (AMD EPYC).", "melt and quench of the insulator on the channel with PET-MAD, 10 runs (287 atoms): 1,175 to 1,809 s each on 16 vCPUs (AMD EPYC).", "r²SCAN relaxation of the stack in our DFT code, 10 runs (377 atoms): 331 to 1,487 s each on 16 vCPUs (AMD EPYC, Intel Xeon)."]}